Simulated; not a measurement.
{"formula": "CaSiO3", "space_group": "P2_1/c", "property": "point defect", "of": {"defect": "C on O's site", "site": ["O", "4e", 0.2725, 0.1242, 0.39]}, "method": {"name": "HSE06 supercell at one k-point, with the atoms held where r²SCAN left them after a search in PBEsol, and corrected for its size", "program": "VASP 6.6.1, with our DFT code for the band gap and the permittivities, and pydefect 0.10.1 for the correction", "known_error": "Only two deep acceptors' levels were checked, which were 0.06 and 0.13 eV deeper than measured."}, "notes": ["The remaining notes are on the crystal's structure and ground state.", "The gap in r²SCAN is typically 20 to 30% too narrow, by our tests."], "caution": "Some of these results are doubtful; see the notes after them.", "values": {"host_band_gap_eV": 6.71, "stable_charges": null, "transition_levels": [{"charges": "+4/+3", "above_valence_band_eV": 1.3, "below_conduction_band_eV": 5.41}, {"charges": "+3/+1", "above_valence_band_eV": null, "below_conduction_band_eV": null}, {"charges": "+1/0", "above_valence_band_eV": 2.85, "below_conduction_band_eV": 3.86}, {"charges": "0/-1", "above_valence_band_eV": 3.89, "below_conduction_band_eV": 2.81}, {"charges": "-1/-2", "above_valence_band_eV": 5.2, "below_conduction_band_eV": 1.51}]}, "structure": {"cell": {"a": 7.075, "b": 7.32, "c": 15.417, "beta": 95.51}, "sites": [["Ca", "4e", 0.0289, 0.1246, 0.2527], ["Ca", "4e", 0.2601, 0.6266, 0.5998], ["Ca", "4e", 0.2632, 0.1218, 0.602], ["Si", "4e", 0.2306, 0.1584, 0.9075], ["Si", "4e", 0.2306, 0.5924, 0.9076], ["Si", "4e", 0.4434, 0.6238, 0.3015], ["O", "4e", 0.0346, 0.6392, 0.8494], ["O", "4e", 0.0358, 0.1124, 0.8479], ["O", "4e", 0.2337, 0.1223, 0.0092], ["O", "4e", 0.2369, 0.6278, 0.0099], ["O", "4e", 0.2725, 0.1242, 0.39], ["O", "4e", 0.2997, 0.6238, 0.2144], ["O", "4e", 0.3299, 0.1253, 0.201], ["O", "4e", 0.4063, 0.6967, 0.8644], ["O", "4e", 0.4076, 0.0556, 0.8642]], "relaxed_in": "r²SCAN", "starting_structure": "a measured one from the Crystallography Open Database"}, "ground_state": {"method": "r²SCAN", "program": "our DFT code", "energy_above_hull_meV_per_atom": 0, "magnetic_order": "none"}, "notes_on_the_results": {"notes": ["Charges from +4 to −2 were calculated, in a supercell of 120 atoms whose images lie 10.2 Å apart. There, at one mean-value k-point, away from Γ, VASP relaxed 24 defect structures with PBEsol, and then, with r²SCAN, the best at each charge that the defect held. A relaxation stops, often at its first step in the second functional, once it is predicted to gain under 4 meV more in the first or 8 meV in the second, and that gain is counted. One that runs out of steps may have up to 50 meV left. The size correction (after Kumagai and Oba) uses a static permittivity of 6.8 to 7.3 by axis. Of three sites it is on the one that is lowest at a charge of −2, by 1.29 and 1.69 eV in PBEsol. Its other charges were started only there, and on another site its levels may differ. Of the nine sites that O has, only three were calculated.", "VASP then ran HSE06 on seven of the defect's structures and on the perfect cell, with the atoms held. Those are the states that were stable in r²SCAN or might become so, and the hybrid hasn't tested any other charge. The valence-band top is the perfect cell's highest level, moved by r²SCAN's step from its k-point to the true top, and the gap of 6.7 eV is HSE06's by our DFT code.", "The study in r²SCAN has these doubts. The closed shell at a charge of +2 came out unstable beside a stable open one, from whose structure it wasn't started. So a lower form or spin of it may have been missed, and its energy and levels aren't settled. The hybrid ran only on its structures, so a level beside a charge of +2 isn't settled here either.", "As the Fermi level rises through the gap, the defect's charge seems to go from +4 to +3, then +1, then 0, then −1, then −2. (+4/+3) lies 1.30 eV above the valence-band top and 5.41 eV below the conduction-band bottom. (+3/+1) isn't settled, and came out 1.88 eV above the valence-band top and 4.83 eV below the conduction-band bottom. It takes more than one electron at once (negative U), and there the charge +2 lies 0.49 eV higher. (+1/0) lies 2.85 eV above the valence-band top and 3.86 eV below the conduction-band bottom. (0/−1) lies 3.89 eV above the valence-band top and 2.81 eV below the conduction-band bottom. (−1/−2) lies 5.20 eV above the valence-band top and 1.51 eV below the conduction-band bottom.", "Counting from the valence-band top, the study from r²SCAN's energies, in the same gap, has (+4/+3) at 1.20 eV; (+3/+1) at 1.71 eV; (+1/0) at 2.66 eV; (0/−1) at 3.86 eV; (−1/−2) at 5.24 eV. Not all of that study's levels are settled.", "At a charge of −2, it has 2 Si at 1.73 Å, where O had 2 Si at 1.64 Å, and lies 0.5 Å off the site. At a charge of −1, with one unpaired electron and 71% of the atoms' spin on one C, it has 2 Si at 1.78 Å, where O had 2 Si at 1.64 Å, and lies 0.5 Å off the site. At a charge of 0, with two unpaired electrons and 73% of the atoms' spin on one C, it has 2 Si at 1.79 Å, where O had 2 Si at 1.64 Å. At a charge of +1, with one unpaired electron and 71% of the atoms' spin on one C, it has 1 O at 1.47 Å, where O had 2 Si at 1.64 Å (of which 2 Si are now 1.87 Å away), and lies 0.7 Å off the site, and one O atom has moved 0.9 Å towards the defect's site. At a charge of +3, with one unpaired electron and 64% of the atoms' spin on one C, it has 2 O at 1.37 Å, where O had 2 Si at 1.64 Å (of which 2 Si are now 1.87 to 2.40 Å away), and lies 1.4 Å off the site, and one O atom has moved 1.7 Å towards the defect's site.", "No charge more positive than +4 was calculated, though it may reach one, so a level may be missing. Each charge's spin was chosen at a k-point that splits degenerate levels, and in PBEsol unless another came close there, so a higher one may be the true one. Only the nearest neighbours are listed, so longer bonds may be left out.", "In the study in r²SCAN, the last hole at a charge of +4 is bound hardly more deeply, if at all, than one that traps itself in the perfect crystal, which gains 1.19 eV with its self-interaction avoided. So it may belong or pass to the host, and that charge may not be stable. HSE06 often makes so wide a gap too narrow, by a few tenths of an eV or, in the widest, by over 2 eV, so levels may lie further from one edge or both than is given, and one just inside the true gap may be missed."]}, "run_times": {"this_property": ["Our DFT code, r²SCAN single point (60 atoms, 18 k-points): 12 s on 16 vCPUs (AMD EPYC).", "Our DFT code, HSE06 single point with band energies (60 atoms, 8 k-points, bands at 1 k-point): 2.9 min on 32 vCPUs (AMD EPYC).", "Our DFT code, r²SCAN single point with band energies (60 atoms, 24 k-points, bands at 4 k-points): 21 s on 16 vCPUs (AMD EPYC).", "Our DFT code, r²SCAN DFPT Γ-point phonons, permittivity and Born charges with their ground state (60 atoms, 18 k-points, further k-points of its own for the field's response): 5.3 min on 16 vCPUs (AMD EPYC).", "pydefect, finite-size charge corrections, 32 runs: 2 to 4 s each on 4 vCPUs, summing to 88 s.", "Its runs, timed or not, include those on the perfect crystal, and the semilocal search for the defect's structures."]}}